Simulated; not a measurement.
{"material": "amorphous Ta₀.₈La₀.₂O₂.₃ on GaN", "family": "amorphous insulators on GaN and silicon carbide", "design": {"channel": "GaN", "host": "Ta", "guest": "La", "share": 0.2, "nitrogen": 0}, "what": "one periodic stack of amorphous Ta₀.₈La₀.₂O₂.₃ and GaN(0001), with two interfaces", "formula": "Ga120La6Ta24H18N120O78", "method": "Quenched from the melt with the learned potential PET-MAD, and partly relaxed in r²SCAN with the channel's inner planes held. The barriers use this stack's line-up, HSE06 edges for the channel, and dielectric-dependent PBE0 edges for the vibrating glass. The channel is two mirrored halves, whose backs are capped with hydrogen and face each other across a gap.", "check_against_measurements": {"summary": "Barriers for holes were compared with 18 photoemission values from three groups, mostly of simple oxides on GaN. A change of insulator within one group's values was 0.63 eV off, against 1.03 eV for predicting no change, but among the metal oxides alone it was hardly better than predicting no change. Barriers for electrons failed the same check (1.6 eV off, no better than no change), and oxynitrides, the interface's own dipole and the other properties are unchecked.", "properties": {"barrier for holes": {"bar": "missed, with an error in a change of 0.63 eV, where 0.5 was allowed and predicting no change gives 1.03", "least_change_taken_as_resolved": "0.65 eV"}}, "failed": {"barrier for electrons": "an error in a change of 1.63 eV, against a bar of 0.50 and 1.60 for predicting no change"}}, "known_limit": "Against 12 measured cases on GaN and SiC, ten of this method's conduction edges were within about 0.8 eV, as often high as low. MgO's was about 3 eV too low, and that of an oxide of Al and Ti 1.5 eV too high. So a change in the barrier for electrons between insulators was no better than predicting none.", "caveats": ["By our own rule, a cell is partly crystallised if its cations' strongest Bragg peak is over half a perfect crystal's. Glassy ones have 0.15 to 0.4 of it, and some lie between.", "The hybrid's gaps of these glasses can miss those of real films by about 2 eV either way. Silica's is 9.9 eV against a measured 8.9 (Afanas'ev and Stesmans, 2000), and MgO's barriers on GaN are 2.3 eV for holes and 0.1 for electrons, against a measured 1.2 and 2.8 (Supardan and colleagues, 2019)."], "against_photoemission": "This very pair wasn't compared. In the check's Ta₂O₅ on GaN, the insulator's conduction edge over the channel's valence edge is 0.78 eV above one group's measured value, and the barrier for holes is 0.44 eV above one group's measured value. This design may miss by another amount.", "quench_ps": 13.8, "partly_crystallised": false, "strongest_bragg_peak_of_the_cations": 0.207, "barriers_ev": {"electrons": 1.304, "holes": 1.231}, "r2scan_gap_at_one_k_point_ev": 2.427, "largest_force_left_ev_angstrom": 0.128, "structure_from_learned_potential": {"lattice_angstrom": [[9.567, 5.524, 0.0], [-9.567, 5.524, 0.0], [0.0, 0.0, 45.938]], "sites_fractional": [["Ga", 0.0003, 0.4974, 0.6086], ["Ga", 0.1633, 0.8248, 0.6104], ["Ga", 0.0015, 0.0024, 0.612], ["Ga", 0.1642, 0.3338, 0.6084], ["Ga", 0.3339, 0.6665, 0.6094], ["Ga", 0.3339, 0.1682, 0.61], ["Ga", 0.4969, 0.4967, 0.6126], ["Ga", 0.6618, 0.8312, 0.6124], ["Ga", 0.4954, 0.9991, 0.6068], ["Ga", 0.6716, 0.331, 0.6129], ["Ga", 0.8308, 0.6645, 0.6135], ["Ga", 0.8328, 0.1634, 0.6104], ["N", 0.1672, 0.6642, 0.5953], ["N", 0.3261, 0.9977, 0.5964], ["N", 0.1669, 0.1665, 0.5964], ["N", 0.3338, 0.4997, 0.5968], ["N", 0.4991, 0.8328, 0.5957], ["N", 0.5053, 0.3334, 0.5982], ["N", 0.6628, 0.6647, 0.5987], ["N", 0.8317, 0.9953, 0.5979], ["N", 0.667, 0.1651, 0.5968], ["N", 0.8324, 0.4989, 0.5976], ["N", 0.9983, 0.8329, 0.5986], ["N", 0.995, 0.329, 0.5953], ["Ga", 0.167, 0.6667, 0.5535], ["Ga", 0.3314, 0.9995, 0.5539], ["Ga", 0.1664, 0.166, 0.554], ["Ga", 0.3341, 0.5003, 0.5542], ["Ga", 0.5004, 0.8328, 0.5537], ["Ga", 0.5015, 0.3339, 0.5549], ["Ga", 0.6662, 0.6664, 0.5554], ["Ga", 0.833, 0.9989, 0.5548], ["Ga", 0.6677, 0.1677, 0.5541], ["Ga", 0.8327, 0.5, 0.5548], ["Ga", 0.9993, 0.8331, 0.5552], ["Ga", 0.9991, 0.3326, 0.5534], ["N", 0.0, 0.5, 0.5403], ["N", 0.1667, 0.8333, 0.5403], ["N", 0.0, 0.0, 0.5403], ["N", 0.1667, 0.3333, 0.5403], ["N", 0.3333, 0.6667, 0.5403], ["N", 0.3333, 0.1667, 0.5403], ["N", 0.5, 0.5, 0.5403], ["N", 0.6667, 0.8333, 0.5403], ["N", 0.5, 0.0, 0.5403], ["N", 0.6667, 0.3333, 0.5403], ["N", 0.8333, 0.6667, 0.5403], ["N", 0.8333, 0.1667, 0.5403], ["Ga", 0.0, 0.5, 0.4977], ["Ga", 0.1667, 0.8333, 0.4977], ["Ga", 0.0, 0.0, 0.4977], ["Ga", 0.1667, 0.3333, 0.4977], ["Ga", 0.3333, 0.6667, 0.4977], ["Ga", 0.3333, 0.1667, 0.4977], ["Ga", 0.5, 0.5, 0.4977], ["Ga", 0.6667, 0.8333, 0.4977], ["Ga", 0.5, 0.0, 0.4977], ["Ga", 0.6667, 0.3333, 0.4977], ["Ga", 0.8333, 0.6667, 0.4977], ["Ga", 0.8333, 0.1667, 0.4977], ["N", 0.1667, 0.6667, 0.4838], ["N", 0.3333, 1.0, 0.4838], ["N", 0.1667, 0.1667, 0.4838], ["N", 0.3333, 0.5, 0.4838], ["N", 0.5, 0.8333, 0.4838], ["N", 0.5, 0.3333, 0.4838], ["N", 0.6667, 0.6667, 0.4838], ["N", 0.8333, 1.0, 0.4838], ["N", 0.6667, 0.1667, 0.4838], ["N", 0.8333, 0.5, 0.4838], ["N", 0.0, 0.8333, 0.4838], ["N", 1.0, 0.3333, 0.4838], ["Ga", 0.1667, 0.6667, 0.4412], ["Ga", 0.3333, 1.0, 0.4412], ["Ga", 0.1667, 0.1667, 0.4412], ["Ga", 0.3333, 0.5, 0.4412], ["Ga", 0.5, 0.8333, 0.4412], ["Ga", 0.5, 0.3333, 0.4412], ["Ga", 0.6667, 0.6667, 0.4412], ["Ga", 0.8333, 1.0, 0.4412], ["Ga", 0.6667, 0.1667, 0.4412], ["Ga", 0.8333, 0.5, 0.4412], ["Ga", 0.0, 0.8333, 0.4412], ["Ga", 1.0, 0.3333, 0.4412], ["N", 0.0, 0.5, 0.4272], ["N", 0.1667, 0.8333, 0.4272], ["N", 0.0, 0.0, 0.4272], ["N", 0.1667, 0.3333, 0.4272], ["N", 0.3333, 0.6667, 0.4272], ["N", 0.3333, 0.1667, 0.4272], ["N", 0.5, 0.5, 0.4272], ["N", 0.6667, 0.8333, 0.4272], ["N", 0.5, 0.0, 0.4272], ["N", 0.6667, 0.3333, 0.4272], ["N", 0.8333, 0.6667, 0.4272], ["N", 0.8333, 0.1667, 0.4272], ["Ga", 0.0, 0.5, 0.3846], ["Ga", 0.1667, 0.8333, 0.3846], ["Ga", 0.0, 0.0, 0.3846], ["Ga", 0.1667, 0.3333, 0.3846], ["Ga", 0.3333, 0.6667, 0.3846], ["Ga", 0.3333, 0.1667, 0.3846], ["Ga", 0.5, 0.5, 0.3846], ["Ga", 0.6667, 0.8333, 0.3846], ["Ga", 0.5, 0.0, 0.3846], ["Ga", 0.6667, 0.3333, 0.3846], ["Ga", 0.8333, 0.6667, 0.3846], ["Ga", 0.8333, 0.1667, 0.3846], ["N", 0.1667, 0.6667, 0.3707], ["N", 0.3333, 1.0, 0.3707], ["N", 0.1667, 0.1667, 0.3707], ["N", 0.3333, 0.5, 0.3707], ["N", 0.5, 0.8333, 0.3707], ["N", 0.5, 0.3333, 0.3707], ["N", 0.6667, 0.6667, 0.3707], ["N", 0.8333, 1.0, 0.3707], ["N", 0.6667, 0.1667, 0.3707], ["N", 0.8333, 0.5, 0.3707], ["N", 0.0, 0.8333, 0.3707], ["N", 1.0, 0.3333, 0.3707], ["H", 0.3333, 1.0, 0.3485], ["H", 0.1667, 0.1667, 0.3485], ["H", 0.3333, 0.5, 0.3485], ["H", 0.5, 0.8333, 0.3485], ["H", 0.6667, 0.6667, 0.3485], ["H", 0.6667, 0.1667, 0.3485], ["H", 0.8333, 0.5, 0.3485], ["H", 0.0, 0.8333, 0.3485], ["H", 1.0, 0.3333, 0.3485], ["Ga", 0.9988, 0.4981, 0.0016], ["Ga", 0.1633, 0.8313, 0.0013], ["Ga", 0.0019, 0.0031, 0.0007], ["Ga", 0.1661, 0.3347, 0.9998], ["Ga", 0.3322, 0.6688, 0.0013], ["Ga", 0.3353, 0.1727, 0.9996], ["Ga", 0.4999, 0.5032, 0.9995], ["Ga", 0.6672, 0.8351, 0.0019], ["Ga", 0.4952, 0.9996, 0.9993], ["Ga", 0.6679, 0.3352, 0.9991], ["Ga", 0.8355, 0.6668, 0.9983], ["Ga", 0.8328, 0.1683, 0.0007], ["N", 0.1656, 0.6655, 0.0152], ["N", 0.3297, 0.003, 0.0136], ["N", 0.1694, 0.1703, 0.0142], ["N", 0.3323, 0.5013, 0.0138], ["N", 0.4996, 0.8362, 0.0145], ["N", 0.5013, 0.3377, 0.0136], ["N", 0.6688, 0.6666, 0.0132], ["N", 0.8335, 0.0013, 0.0143], ["N", 0.6641, 0.1648, 0.0134], ["N", 0.8326, 0.5006, 0.0142], ["N", 0.9981, 0.8347, 0.0138], ["N", 0.0007, 0.3329, 0.0145], ["Ga", 0.1667, 0.6663, 0.0571], ["Ga", 0.3331, 0.0009, 0.0563], ["Ga", 0.1676, 0.1674, 0.0565], ["Ga", 0.3333, 0.4999, 0.0564], ["Ga", 0.4999, 0.8342, 0.0567], ["Ga", 0.5005, 0.334, 0.0561], ["Ga", 0.6674, 0.666, 0.0561], ["Ga", 0.8336, 0.0004, 0.0567], ["Ga", 0.6662, 0.1663, 0.056], ["Ga", 0.8328, 0.5001, 0.0563], ["Ga", 0.9993, 0.8332, 0.0563], ["Ga", 0.0005, 0.3333, 0.0567], ["N", 0.0, 0.5, 0.0705], ["N", 0.1667, 0.8333, 0.0705], ["N", 0.0, 0.0, 0.0705], ["N", 0.1667, 0.3333, 0.0705], ["N", 0.3333, 0.6667, 0.0705], ["N", 0.3333, 0.1667, 0.0705], ["N", 0.5, 0.5, 0.0705], ["N", 0.6667, 0.8333, 0.0705], ["N", 0.5, 0.0, 0.0705], ["N", 0.6667, 0.3333, 0.0705], ["N", 0.8333, 0.6667, 0.0705], ["N", 0.8333, 0.1667, 0.0705], ["Ga", 0.0, 0.5, 0.1131], ["Ga", 0.1667, 0.8333, 0.1131], ["Ga", 0.0, 0.0, 0.1131], ["Ga", 0.1667, 0.3333, 0.1131], ["Ga", 0.3333, 0.6667, 0.1131], ["Ga", 0.3333, 0.1667, 0.1131], ["Ga", 0.5, 0.5, 0.1131], ["Ga", 0.6667, 0.8333, 0.1131], ["Ga", 0.5, 0.0, 0.1131], ["Ga", 0.6667, 0.3333, 0.1131], ["Ga", 0.8333, 0.6667, 0.1131], ["Ga", 0.8333, 0.1667, 0.1131], ["N", 0.1667, 0.6667, 0.127], ["N", 0.3333, 1.0, 0.127], ["N", 0.1667, 0.1667, 0.127], ["N", 0.3333, 0.5, 0.127], ["N", 0.5, 0.8333, 0.127], ["N", 0.5, 0.3333, 0.127], ["N", 0.6667, 0.6667, 0.127], ["N", 0.8333, 1.0, 0.127], ["N", 0.6667, 0.1667, 0.127], ["N", 0.8333, 0.5, 0.127], ["N", 0.0, 0.8333, 0.127], ["N", 1.0, 0.3333, 0.127], ["Ga", 0.1667, 0.6667, 0.1696], ["Ga", 0.3333, 1.0, 0.1696], ["Ga", 0.1667, 0.1667, 0.1696], ["Ga", 0.3333, 0.5, 0.1696], ["Ga", 0.5, 0.8333, 0.1696], ["Ga", 0.5, 0.3333, 0.1696], ["Ga", 0.6667, 0.6667, 0.1696], ["Ga", 0.8333, 1.0, 0.1696], ["Ga", 0.6667, 0.1667, 0.1696], ["Ga", 0.8333, 0.5, 0.1696], ["Ga", 0.0, 0.8333, 0.1696], ["Ga", 1.0, 0.3333, 0.1696], ["N", 0.0, 0.5, 0.1835], ["N", 0.1667, 0.8333, 0.1835], ["N", 0.0, 0.0, 0.1835], ["N", 0.1667, 0.3333, 0.1835], ["N", 0.3333, 0.6667, 0.1835], ["N", 0.3333, 0.1667, 0.1835], ["N", 0.5, 0.5, 0.1835], ["N", 0.6667, 0.8333, 0.1835], ["N", 0.5, 0.0, 0.1835], ["N", 0.6667, 0.3333, 0.1835], ["N", 0.8333, 0.6667, 0.1835], ["N", 0.8333, 0.1667, 0.1835], ["Ga", 0.0, 0.5, 0.2261], ["Ga", 0.1667, 0.8333, 0.2261], ["Ga", 0.0, 0.0, 0.2261], ["Ga", 0.1667, 0.3333, 0.2261], ["Ga", 0.3333, 0.6667, 0.2261], ["Ga", 0.3333, 0.1667, 0.2261], ["Ga", 0.5, 0.5, 0.2261], ["Ga", 0.6667, 0.8333, 0.2261], ["Ga", 0.5, 0.0, 0.2261], ["Ga", 0.6667, 0.3333, 0.2261], ["Ga", 0.8333, 0.6667, 0.2261], ["Ga", 0.8333, 0.1667, 0.2261], ["N", 0.1667, 0.6667, 0.2401], ["N", 0.3333, 1.0, 0.2401], ["N", 0.1667, 0.1667, 0.2401], ["N", 0.3333, 0.5, 0.2401], ["N", 0.5, 0.8333, 0.2401], ["N", 0.5, 0.3333, 0.2401], ["N", 0.6667, 0.6667, 0.2401], ["N", 0.8333, 1.0, 0.2401], ["N", 0.6667, 0.1667, 0.2401], ["N", 0.8333, 0.5, 0.2401], ["N", 0.0, 0.8333, 0.2401], ["N", 1.0, 0.3333, 0.2401], ["H", 0.3333, 1.0, 0.2623], ["H", 0.1667, 0.1667, 0.2623], ["H", 0.3333, 0.5, 0.2623], ["H", 0.5, 0.8333, 0.2623], ["H", 0.6667, 0.6667, 0.2623], ["H", 0.6667, 0.1667, 0.2623], ["H", 0.8333, 0.5, 0.2623], ["H", 0.0, 0.8333, 0.2623], ["H", 1.0, 0.3333, 0.2623], ["O", 0.1494, 0.6836, 0.9138], ["Ta", 0.0159, 0.1882, 0.6742], ["O", 0.3486, 0.6923, 0.961], ["Ta", 0.1907, 0.7765, 0.8247], ["O", 0.1966, 0.2457, 0.6949], ["O", 0.6498, 0.7611, 0.8122], ["O", 0.2797, 0.3829, 0.8648], ["Ta", 0.7434, 0.2183, 0.6826], ["O", 0.1453, 0.204, 0.8001], ["O", 0.8629, 0.6634, 0.9586], ["O", 0.6217, 0.8378, 0.6517], ["O", 0.4821, 0.7357, 0.7643], ["O", 0.4779, 0.084, 0.753], ["O", 0.4712, 0.9935, 0.6471], ["Ta", 0.4928, 0.8742, 0.6707], ["O", 0.9822, 0.258, 0.899], ["O", 0.0317, 0.3063, 0.8412], ["O", 0.4711, 0.5161, 0.9589], ["Ta", 0.5182, 0.3094, 0.8608], ["O", 0.1335, 0.321, 0.6474], ["O", 0.168, 0.3241, 0.9586], ["O", 0.352, 0.529, 0.9145], ["O", 0.6511, 0.272, 0.8755], ["Ta", 0.1963, 0.9651, 0.8755], ["O", 0.5258, 0.4105, 0.7072], ["O", 0.871, 0.5095, 0.9053], ["La", 0.8958, 0.415, 0.8622], ["O", 0.0059, 0.8774, 0.8972], ["O", 0.8796, 0.3544, 0.8034], ["O", 0.57, 0.511, 0.8584], ["O", 0.1582, 0.7929, 0.6508], ["O", 0.6371, 0.3642, 0.769], ["O", 0.0024, 0.8414, 0.7121], ["O", 0.357, 0.2204, 0.9587], ["O", 0.4552, 0.4584, 0.6521], ["O", 0.8614, 0.1803, 0.9608], ["O", 0.9129, 0.9177, 0.7658], ["O", 0.4186, 0.2624, 0.8234], ["La", 0.7834, 0.5775, 0.6959], ["O", 0.1798, 0.6084, 0.7553], ["O", 0.9022, 0.4959, 0.7515], ["O", 0.8365, 0.6498, 0.7958], ["O", 0.1714, 0.2087, 0.9114], ["La", 0.9731, 0.9515, 0.8124], ["O", 0.8978, 0.0192, 0.8632], ["O", 0.3764, 0.149, 0.7047], ["O", 0.7088, 0.4391, 0.8292], ["O", 0.3499, 0.766, 0.8076], ["Ta", 0.4395, 0.554, 0.8766], ["Ta", 0.0062, 0.2752, 0.797], ["O", 0.6569, 0.3191, 0.9602], ["Ta", 0.5085, 0.2442, 0.7361], ["Ta", 0.5063, 0.7048, 0.9367], ["O", 0.0188, 0.0363, 0.6528], ["Ta", 0.3436, 0.3311, 0.7951], ["O", 0.4498, 0.9851, 0.96], ["O", 0.6993, 0.3101, 0.6532], ["O", 0.3731, 0.2813, 0.7589], ["O", 0.1918, 0.5142, 0.7004], ["Ta", 0.6959, 0.6203, 0.8237], ["O", 0.7183, 0.7291, 0.7182], ["O", 0.6279, 0.0292, 0.6947], ["La", 0.5392, 0.184, 0.9266], ["O", 0.5186, 0.5142, 0.8008], ["O", 0.1483, 0.098, 0.857], ["O", 0.0771, 0.8524, 0.843], ["O", 0.284, 0.9668, 0.9142], ["O", 0.1507, 0.7884, 0.9623], ["O", 0.3333, 0.812, 0.6977], ["O", 0.177, 0.853, 0.7899], ["O", 0.2831, 0.4729, 0.7967], ["O", 0.8732, 0.1, 0.7997], ["Ta", 0.8777, 0.8913, 0.7269], ["O", 0.0223, 0.604, 0.7022], ["O", 0.4589, 0.8231, 0.9153], ["O", 0.3415, 0.6906, 0.6502], ["O", 0.4299, 0.6621, 0.8489], ["O", 0.84, 0.1576, 0.6516], ["Ta", 0.4492, 0.6655, 0.8005], ["O", 0.2972, 0.8823, 0.8589], ["Ta", 0.3026, 0.8274, 0.9348], ["Ta", 0.0559, 0.4787, 0.7313], ["O", 0.8042, 0.7449, 0.8536], ["O", 0.646, 0.8144, 0.962], ["O", 0.3777, 0.1398, 0.8743], ["O", 0.9147, 0.0532, 0.7059], ["O", 0.0532, 0.5953, 0.832], ["Ta", 0.9752, 0.6102, 0.9371], ["O", 0.037, 0.5055, 0.6477], ["O", 0.4653, 0.3608, 0.9038], ["O", 0.6212, 0.7109, 0.9008], ["O", 0.3362, 0.1744, 0.6506], ["O", 0.8392, 0.984, 0.9187], ["Ta", 0.8368, 0.8682, 0.8882], ["O", 0.6817, 0.2934, 0.713], ["O", 0.0239, 0.3235, 0.7566], ["O", 0.9901, 0.4876, 0.9615], ["La", 0.3437, 0.8406, 0.7554], ["Ta", 0.3327, 0.3444, 0.9347], ["Ta", 0.9812, 0.1526, 0.9377], ["O", 0.8178, 0.6505, 0.6524], ["Ta", 0.0915, 0.2261, 0.8707], ["O", 0.9286, 0.2993, 0.6975], ["Ta", 0.8069, 0.4621, 0.7866], ["Ta", 0.3803, 0.3168, 0.68], ["O", 0.0173, 0.0387, 0.9616], ["Ta", 0.1634, 0.6313, 0.6737], ["La", 0.1812, 0.967, 0.6802]]}, "structure_after_r2scan": {"lattice_angstrom": [[9.567, 5.524, 0.0], [-9.567, 5.524, 0.0], [0.0, 0.0, 45.938]], "sites_fractional": [["Ga", 0.0009, 0.4988, 0.6085], ["Ga", 0.1634, 0.8264, 0.6106], ["Ga", 0.0024, 0.0038, 0.612], ["Ga", 0.1653, 0.335, 0.6086], ["Ga", 0.3349, 0.6682, 0.6095], ["Ga", 0.3343, 0.1694, 0.6103], ["Ga", 0.498, 0.4971, 0.6127], ["Ga", 0.6629, 0.8325, 0.612], ["Ga", 0.4961, 0.0001, 0.6069], ["Ga", 0.6724, 0.3324, 0.6129], ["Ga", 0.8309, 0.6653, 0.6127], ["Ga", 0.8336, 0.1648, 0.6106], ["N", 0.1682, 0.6659, 0.5953], ["N", 0.327, 0.9988, 0.5965], ["N", 0.1678, 0.168, 0.5963], ["N", 0.335, 0.5013, 0.5969], ["N", 0.4998, 0.8341, 0.5955], ["N", 0.5058, 0.3338, 0.598], ["N", 0.6627, 0.6656, 0.5983], ["N", 0.8326, 0.997, 0.5978], ["N", 0.6677, 0.1661, 0.5968], ["N", 0.8331, 0.4996, 0.5972], ["N", 0.9989, 0.8343, 0.5983], ["N", 0.9961, 0.3303, 0.5954], ["Ga", 0.1672, 0.6669, 0.5536], ["Ga", 0.3314, 0.9997, 0.554], ["Ga", 0.1665, 0.1663, 0.5542], ["Ga", 0.3342, 0.5005, 0.5544], ["Ga", 0.5004, 0.8329, 0.5537], ["Ga", 0.5016, 0.334, 0.5551], ["Ga", 0.6659, 0.6665, 0.5553], ["Ga", 0.8332, 0.9992, 0.5549], ["Ga", 0.6678, 0.1678, 0.5542], ["Ga", 0.8327, 0.5, 0.5547], ["Ga", 0.9995, 0.8335, 0.5552], ["Ga", 0.9992, 0.3328, 0.5536], ["N", 0.0, 0.5, 0.5403], ["N", 0.1667, 0.8333, 0.5403], ["N", 0.0, 0.0, 0.5403], ["N", 0.1667, 0.3333, 0.5403], ["N", 0.3333, 0.6667, 0.5403], ["N", 0.3333, 0.1667, 0.5403], ["N", 0.5, 0.5, 0.5403], ["N", 0.6667, 0.8333, 0.5403], ["N", 0.5, 0.0, 0.5403], ["N", 0.6667, 0.3333, 0.5403], ["N", 0.8333, 0.6667, 0.5403], ["N", 0.8333, 0.1667, 0.5403], ["Ga", 0.0, 0.5, 0.4977], ["Ga", 0.1667, 0.8333, 0.4977], ["Ga", 0.0, 0.0, 0.4977], ["Ga", 0.1667, 0.3333, 0.4977], ["Ga", 0.3333, 0.6667, 0.4977], ["Ga", 0.3333, 0.1667, 0.4977], ["Ga", 0.5, 0.5, 0.4977], ["Ga", 0.6667, 0.8333, 0.4977], ["Ga", 0.5, 0.0, 0.4977], ["Ga", 0.6667, 0.3333, 0.4977], ["Ga", 0.8333, 0.6667, 0.4977], ["Ga", 0.8333, 0.1667, 0.4977], ["N", 0.1667, 0.6667, 0.4838], ["N", 0.3333, 1.0, 0.4838], ["N", 0.1667, 0.1667, 0.4838], ["N", 0.3333, 0.5, 0.4838], ["N", 0.5, 0.8333, 0.4838], ["N", 0.5, 0.3333, 0.4838], ["N", 0.6667, 0.6667, 0.4838], ["N", 0.8333, 1.0, 0.4838], ["N", 0.6667, 0.1667, 0.4838], ["N", 0.8333, 0.5, 0.4838], ["N", 0.0, 0.8333, 0.4838], ["N", 1.0, 0.3333, 0.4838], ["Ga", 0.1667, 0.6667, 0.4412], ["Ga", 0.3333, 1.0, 0.4412], ["Ga", 0.1667, 0.1667, 0.4412], ["Ga", 0.3333, 0.5, 0.4412], ["Ga", 0.5, 0.8333, 0.4412], ["Ga", 0.5, 0.3333, 0.4412], ["Ga", 0.6667, 0.6667, 0.4412], ["Ga", 0.8333, 1.0, 0.4412], ["Ga", 0.6667, 0.1667, 0.4412], ["Ga", 0.8333, 0.5, 0.4412], ["Ga", 0.0, 0.8333, 0.4412], ["Ga", 1.0, 0.3333, 0.4412], ["N", 0.0, 0.5, 0.4272], ["N", 0.1667, 0.8333, 0.4272], ["N", 0.0, 0.0, 0.4272], ["N", 0.1667, 0.3333, 0.4272], ["N", 0.3333, 0.6667, 0.4272], ["N", 0.3333, 0.1667, 0.4272], ["N", 0.5, 0.5, 0.4272], ["N", 0.6667, 0.8333, 0.4272], ["N", 0.5, 0.0, 0.4272], ["N", 0.6667, 0.3333, 0.4272], ["N", 0.8333, 0.6667, 0.4272], ["N", 0.8333, 0.1667, 0.4272], ["Ga", 0.0, 0.5, 0.3846], ["Ga", 0.1667, 0.8333, 0.3846], ["Ga", 0.0, 0.0, 0.3846], ["Ga", 0.1667, 0.3333, 0.3846], ["Ga", 0.3333, 0.6667, 0.3846], ["Ga", 0.3333, 0.1667, 0.3846], ["Ga", 0.5, 0.5, 0.3846], ["Ga", 0.6667, 0.8333, 0.3846], ["Ga", 0.5, 0.0, 0.3846], ["Ga", 0.6667, 0.3333, 0.3846], ["Ga", 0.8333, 0.6667, 0.3846], ["Ga", 0.8333, 0.1667, 0.3846], ["N", 0.1667, 0.6667, 0.3707], ["N", 0.3333, 1.0, 0.3707], ["N", 0.1667, 0.1667, 0.3707], ["N", 0.3333, 0.5, 0.3707], ["N", 0.5, 0.8333, 0.3707], ["N", 0.5, 0.3333, 0.3707], ["N", 0.6667, 0.6667, 0.3707], ["N", 0.8333, 1.0, 0.3707], ["N", 0.6667, 0.1667, 0.3707], ["N", 0.8333, 0.5, 0.3707], ["N", 0.0, 0.8333, 0.3707], ["N", 1.0, 0.3333, 0.3707], ["H", 0.3333, 1.0, 0.3485], ["H", 0.1667, 0.1667, 0.3485], ["H", 0.3333, 0.5, 0.3485], ["H", 0.5, 0.8333, 0.3485], ["H", 0.6667, 0.6667, 0.3485], ["H", 0.6667, 0.1667, 0.3485], ["H", 0.8333, 0.5, 0.3485], ["H", 0.0, 0.8333, 0.3485], ["H", 1.0, 0.3333, 0.3485], ["Ga", 0.9995, 0.4977, 0.0015], ["Ga", 0.1646, 0.8312, 0.0008], ["Ga", 0.0029, 0.0024, 0.0009], ["Ga", 0.1673, 0.334, 1.0], ["Ga", 0.3334, 0.6682, 0.0011], ["Ga", 0.3361, 0.1719, 0.9996], ["Ga", 0.501, 0.5018, 0.9994], ["Ga", 0.668, 0.834, 0.0018], ["Ga", 0.4963, 0.9988, 0.9992], ["Ga", 0.6691, 0.3353, 0.9993], ["Ga", 0.837, 0.6665, 0.9981], ["Ga", 0.8337, 0.1675, 0.0005], ["N", 0.1668, 0.6655, 0.0149], ["N", 0.331, 0.0023, 0.0133], ["N", 0.1705, 0.1699, 0.0143], ["N", 0.3338, 0.501, 0.0138], ["N", 0.5007, 0.8357, 0.0144], ["N", 0.5022, 0.3368, 0.0137], ["N", 0.6698, 0.6656, 0.0132], ["N", 0.8343, 0.0006, 0.0142], ["N", 0.6651, 0.1644, 0.0133], ["N", 0.8342, 0.5008, 0.0142], ["N", 0.9997, 0.8341, 0.0137], ["N", 0.0015, 0.3324, 0.0143], ["Ga", 0.1667, 0.6664, 0.0569], ["Ga", 0.3331, 0.0007, 0.0561], ["Ga", 0.1677, 0.1674, 0.0565], ["Ga", 0.3333, 0.4999, 0.0563], ["Ga", 0.5, 0.8342, 0.0567], ["Ga", 0.5005, 0.334, 0.0562], ["Ga", 0.6675, 0.6658, 0.0561], ["Ga", 0.8336, 0.0004, 0.0566], ["Ga", 0.6662, 0.1662, 0.056], ["Ga", 0.8331, 0.5003, 0.0563], ["Ga", 0.9995, 0.833, 0.0563], ["Ga", 0.0005, 0.3333, 0.0567], ["N", 0.0, 0.5, 0.0705], ["N", 0.1667, 0.8333, 0.0705], ["N", 0.0, 0.0, 0.0705], ["N", 0.1667, 0.3333, 0.0705], ["N", 0.3333, 0.6667, 0.0705], ["N", 0.3333, 0.1667, 0.0705], ["N", 0.5, 0.5, 0.0705], ["N", 0.6667, 0.8333, 0.0705], ["N", 0.5, 0.0, 0.0705], ["N", 0.6667, 0.3333, 0.0705], ["N", 0.8333, 0.6667, 0.0705], ["N", 0.8333, 0.1667, 0.0705], ["Ga", 0.0, 0.5, 0.1131], ["Ga", 0.1667, 0.8333, 0.1131], ["Ga", 0.0, 0.0, 0.1131], ["Ga", 0.1667, 0.3333, 0.1131], ["Ga", 0.3333, 0.6667, 0.1131], ["Ga", 0.3333, 0.1667, 0.1131], ["Ga", 0.5, 0.5, 0.1131], ["Ga", 0.6667, 0.8333, 0.1131], ["Ga", 0.5, 0.0, 0.1131], ["Ga", 0.6667, 0.3333, 0.1131], ["Ga", 0.8333, 0.6667, 0.1131], ["Ga", 0.8333, 0.1667, 0.1131], ["N", 0.1667, 0.6667, 0.127], ["N", 0.3333, 1.0, 0.127], ["N", 0.1667, 0.1667, 0.127], ["N", 0.3333, 0.5, 0.127], ["N", 0.5, 0.8333, 0.127], ["N", 0.5, 0.3333, 0.127], ["N", 0.6667, 0.6667, 0.127], ["N", 0.8333, 1.0, 0.127], ["N", 0.6667, 0.1667, 0.127], ["N", 0.8333, 0.5, 0.127], ["N", 0.0, 0.8333, 0.127], ["N", 1.0, 0.3333, 0.127], ["Ga", 0.1667, 0.6667, 0.1696], ["Ga", 0.3333, 1.0, 0.1696], ["Ga", 0.1667, 0.1667, 0.1696], ["Ga", 0.3333, 0.5, 0.1696], ["Ga", 0.5, 0.8333, 0.1696], ["Ga", 0.5, 0.3333, 0.1696], ["Ga", 0.6667, 0.6667, 0.1696], ["Ga", 0.8333, 1.0, 0.1696], ["Ga", 0.6667, 0.1667, 0.1696], ["Ga", 0.8333, 0.5, 0.1696], ["Ga", 0.0, 0.8333, 0.1696], ["Ga", 1.0, 0.3333, 0.1696], ["N", 0.0, 0.5, 0.1835], ["N", 0.1667, 0.8333, 0.1835], ["N", 0.0, 0.0, 0.1835], ["N", 0.1667, 0.3333, 0.1835], ["N", 0.3333, 0.6667, 0.1835], ["N", 0.3333, 0.1667, 0.1835], ["N", 0.5, 0.5, 0.1835], ["N", 0.6667, 0.8333, 0.1835], ["N", 0.5, 0.0, 0.1835], ["N", 0.6667, 0.3333, 0.1835], ["N", 0.8333, 0.6667, 0.1835], ["N", 0.8333, 0.1667, 0.1835], ["Ga", 0.0, 0.5, 0.2261], ["Ga", 0.1667, 0.8333, 0.2261], ["Ga", 0.0, 0.0, 0.2261], ["Ga", 0.1667, 0.3333, 0.2261], ["Ga", 0.3333, 0.6667, 0.2261], ["Ga", 0.3333, 0.1667, 0.2261], ["Ga", 0.5, 0.5, 0.2261], ["Ga", 0.6667, 0.8333, 0.2261], ["Ga", 0.5, 0.0, 0.2261], ["Ga", 0.6667, 0.3333, 0.2261], ["Ga", 0.8333, 0.6667, 0.2261], ["Ga", 0.8333, 0.1667, 0.2261], ["N", 0.1667, 0.6667, 0.2401], ["N", 0.3333, 1.0, 0.2401], ["N", 0.1667, 0.1667, 0.2401], ["N", 0.3333, 0.5, 0.2401], ["N", 0.5, 0.8333, 0.2401], ["N", 0.5, 0.3333, 0.2401], ["N", 0.6667, 0.6667, 0.2401], ["N", 0.8333, 1.0, 0.2401], ["N", 0.6667, 0.1667, 0.2401], ["N", 0.8333, 0.5, 0.2401], ["N", 0.0, 0.8333, 0.2401], ["N", 1.0, 0.3333, 0.2401], ["H", 0.3333, 1.0, 0.2623], ["H", 0.1667, 0.1667, 0.2623], ["H", 0.3333, 0.5, 0.2623], ["H", 0.5, 0.8333, 0.2623], ["H", 0.6667, 0.6667, 0.2623], ["H", 0.6667, 0.1667, 0.2623], ["H", 0.8333, 0.5, 0.2623], ["H", 0.0, 0.8333, 0.2623], ["H", 1.0, 0.3333, 0.2623], ["O", 0.1549, 0.6788, 0.9144], ["Ta", 0.0201, 0.1913, 0.6739], ["O", 0.3504, 0.6888, 0.9608], ["Ta", 0.168, 0.7641, 0.8187], ["O", 0.1984, 0.2448, 0.6952], ["O", 0.6508, 0.76, 0.8143], ["O", 0.2636, 0.3891, 0.8655], ["Ta", 0.7476, 0.2242, 0.6827], ["O", 0.1334, 0.2013, 0.7996], ["O", 0.8665, 0.6647, 0.9584], ["O", 0.6241, 0.8421, 0.6511], ["O", 0.4967, 0.7481, 0.766], ["O", 0.4862, 0.094, 0.7516], ["O", 0.4729, 0.9936, 0.647], ["Ta", 0.4967, 0.8768, 0.6709], ["O", 0.9715, 0.2455, 0.8988], ["O", 0.0148, 0.2894, 0.8403], ["O", 0.4734, 0.5097, 0.9587], ["Ta", 0.5144, 0.2991, 0.8605], ["O", 0.1404, 0.3271, 0.6476], ["O", 0.1698, 0.3205, 0.959], ["O", 0.3524, 0.5187, 0.9151], ["O", 0.6541, 0.2728, 0.8772], ["Ta", 0.2025, 0.9547, 0.8729], ["O", 0.5282, 0.4184, 0.7082], ["O", 0.8793, 0.5133, 0.9046], ["La", 0.8875, 0.4069, 0.8619], ["O", 0.0112, 0.8653, 0.8947], ["O", 0.8569, 0.3314, 0.804], ["O", 0.5503, 0.4984, 0.8584], ["O", 0.1581, 0.7972, 0.6508], ["O", 0.6532, 0.3792, 0.7684], ["O", 0.9938, 0.8384, 0.7083], ["O", 0.3583, 0.2164, 0.9587], ["O", 0.4612, 0.4584, 0.652], ["O", 0.8597, 0.1742, 0.9605], ["O", 0.9169, 0.9119, 0.7629], ["O", 0.4078, 0.2693, 0.8239], ["La", 0.7824, 0.5801, 0.6949], ["O", 0.2003, 0.6111, 0.7522], ["O", 0.9227, 0.5086, 0.7543], ["O", 0.8258, 0.6495, 0.7966], ["O", 0.1635, 0.204, 0.9123], ["La", 0.9384, 0.9335, 0.8103], ["O", 0.8961, 0.0055, 0.8629], ["O", 0.3921, 0.1617, 0.7038], ["O", 0.6976, 0.4294, 0.8308], ["O", 0.3357, 0.7565, 0.8068], ["Ta", 0.4321, 0.5552, 0.8761], ["Ta", 0.9869, 0.2599, 0.7961], ["O", 0.6642, 0.3253, 0.9603], ["Ta", 0.5215, 0.2602, 0.7371], ["Ta", 0.5077, 0.6962, 0.9371], ["O", 0.0203, 0.0399, 0.6524], ["Ta", 0.3328, 0.3302, 0.7947], ["O", 0.4548, 0.984, 0.9595], ["O", 0.6987, 0.3119, 0.6531], ["O", 0.3757, 0.2827, 0.7593], ["O", 0.1932, 0.513, 0.6986], ["Ta", 0.6835, 0.6074, 0.8242], ["O", 0.712, 0.733, 0.7154], ["O", 0.6291, 0.0347, 0.6944], ["La", 0.5463, 0.186, 0.9275], ["O", 0.514, 0.5149, 0.8001], ["O", 0.1571, 0.1023, 0.8606], ["O", 0.0904, 0.8757, 0.8356], ["O", 0.2952, 0.9656, 0.9116], ["O", 0.1552, 0.7916, 0.9615], ["O", 0.3322, 0.8174, 0.6973], ["O", 0.1794, 0.8471, 0.7833], ["O", 0.2828, 0.478, 0.7962], ["O", 0.8521, 0.0844, 0.7957], ["Ta", 0.8739, 0.8913, 0.7243], ["O", 0.0254, 0.6046, 0.7029], ["O", 0.458, 0.812, 0.9146], ["O", 0.3425, 0.6945, 0.6501], ["O", 0.4283, 0.6679, 0.8488], ["O", 0.8438, 0.1628, 0.6514], ["Ta", 0.4485, 0.6673, 0.8013], ["O", 0.255, 0.8273, 0.8581], ["Ta", 0.3081, 0.826, 0.934], ["Ta", 0.0632, 0.4805, 0.7309], ["O", 0.7986, 0.7279, 0.8547], ["O", 0.6473, 0.81, 0.962], ["O", 0.3898, 0.1077, 0.8651], ["O", 0.9127, 0.0566, 0.705], ["O", 0.0102, 0.5854, 0.8209], ["Ta", 0.9801, 0.6116, 0.9371], ["O", 0.0354, 0.5092, 0.6475], ["O", 0.4472, 0.3268, 0.9015], ["O", 0.6173, 0.7014, 0.9009], ["O", 0.3339, 0.1737, 0.6506], ["O", 0.8423, 0.9725, 0.9187], ["Ta", 0.8398, 0.856, 0.8878], ["O", 0.6935, 0.3067, 0.713], ["O", 0.0221, 0.3243, 0.7568], ["O", 0.9924, 0.4875, 0.9613], ["La", 0.3593, 0.8483, 0.7545], ["Ta", 0.3262, 0.3355, 0.9347], ["Ta", 0.9772, 0.1426, 0.9373], ["O", 0.8145, 0.649, 0.6513], ["Ta", 0.0861, 0.2198, 0.8705], ["O", 0.9335, 0.3028, 0.6972], ["Ta", 0.8225, 0.4706, 0.7881], ["Ta", 0.3835, 0.3184, 0.6806], ["O", 0.0191, 0.0344, 0.9617], ["Ta", 0.1636, 0.6333, 0.6735], ["La", 0.1953, 0.9717, 0.6819]]}, "definitions": "The barrier for holes is the channel's valence edge less the insulator's, and that for electrons is the insulator's conduction edge less the channel's. By our own rule, the glass's valence edge passes over one filled level for every 20 anions, which in oxides usually puts it 0.2 to 0.7 eV under the highest, and with nitrogen can put it further. Its conduction edge passes over up to as many empty levels that are spread over fewer than ten atoms.", "run_times": ["r²SCAN and HSE06 on the channel's crystal (4 atoms): 11 s on 16 vCPUs (Intel Xeon).", "melt, quench and vibrations of the glass with PET-MAD, 6 runs (99 atoms): 1,501 to 2,446 s each on 4 vCPUs (AMD EPYC).", "r²SCAN relaxation of the glass in the DFT code, 6 runs (99 atoms): 170 to 598 s each on 16 vCPUs (AMD EPYC, Intel Xeon).", "levels of the glass in the DFT code, once with HSE06 and twice with dielectric-dependent PBE0, 6 runs (99 atoms): 294 to 474 s each on 16 vCPUs (AMD EPYC, Intel Xeon).", "melt and quench of the insulator on the channel with PET-MAD, 10 runs (276 atoms): 881 to 4,053 s each on 16 vCPUs (AMD EPYC, Intel Xeon).", "r²SCAN relaxation of the stack in the DFT code, 10 runs (366 atoms): 393 to 1,112 s each on 16 vCPUs (AMD EPYC, Intel Xeon)."]}